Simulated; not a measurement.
{"formula": "Fe(SO4)2", "space_group": "R3", "property": "orbital make-up of the electronic states", "method": {"name": "r²SCAN+U (U = 2.5 eV on Fe), with Löwdin's projections of the states", "program": "our DFT code", "known_error": "In our tests on eleven compounds of Cr to Ni, VASP's U, which acts on other orbitals than our DFT code's, gave the d states 1 to 9 points more of the valence edge, in one made the lowest empty state another band's, and moved the d states' centre up by up to 0.4 eV and the anion's p down by up to 0.6 in the five where those were compared, while another choice of orbitals often changes a share by 10 to 60% of itself."}, "notes": ["Our DFT code projects the states on free atoms' orbitals, made orthogonal by Löwdin's method, and our own script averages over energy, so counts and shares are approximate.", "A shell's centre is the mean energy of the middle 80% of its filled states, over all its element's atoms, and its marks are the means around their 10% and 90% points. Its count includes its share of the bonds, so a formally empty shell has one too.", "What a shell has below the lowest energy that is counted, as in the 2s bands of N, O and F, is left out, so its count can be short.", "Energies are from the valence-band top, and states are counted down to −12 eV. A shell may have gaps between its marks, so its centre is a mean and needn't be a level. Weight in a distant band can pull a mark far out, and the centre too.", "The U lowers the filled states of the shell that it acts on and raises the empty ones, so these figures depend on its size.", "The shares of the highest filled and the lowest empty state are means over any states that are degenerate with them. Those within 0.3 eV can differ, since a flatter band nearby can outweigh that state.", "The rest of the states lies in shells that aren't named, such as most elements' outer s, or in no orbital, as between the atoms. Most metals' empty p shells aren't projected on, so their neighbours' counts and shares take in part of that weight.", "The remaining notes are on the crystal's structure and ground state.", "In our tests on oxides, the gap in r²SCAN with a U missed measured ones by 0.5 eV on average, and was about as often too wide as too narrow.", "r²SCAN+U can choose the wrong magnetic order, or give one to a crystal that really has none."], "caution": "The crystal's structure or ground state is in some doubt; see the notes after the results.", "values": {"filled_shells": {"Fe 3d": {"electrons_per_atom": 5.6, "centre_eV": -6.03, "lower_mark_eV": -8.5, "upper_mark_eV": -2.2}, "S 3p": {"electrons_per_atom": 1.2, "centre_eV": -6.15, "lower_mark_eV": -8.0, "upper_mark_eV": -3.1}, "O 2p": {"electrons_per_atom": 4.8, "centre_eV": -3.08, "lower_mark_eV": -7.6, "upper_mark_eV": -0.5}}, "shares_within_0.3_eV_of_the_valence_band_top_percent": {"O 2p": 96, "Fe 3d": 2, "the rest": 1}, "shares_within_0.3_eV_of_the_conduction_band_bottom_percent": {"O 2p": 97, "Fe 3d": 1, "S 3p": 1, "the rest": 1}, "shares_of_the_highest_filled_state_percent": {"O 2p": 97, "Fe 3d": 1, "the rest": 1}, "shares_of_the_lowest_empty_state_percent": {"O 2p": 97, "S 3p": 1, "Fe 3d": 1, "the rest": 1}, "other_spins_edge_below_the_valence_band_top_eV": 0.2, "other_spins_edge_above_the_conduction_band_bottom_eV": 2.12, "top_and_bottom_have_opposite_spins": false}, "structure": {"cell": {"a": 8.443, "c": 21.759}, "sites": [["Fe", "3a", 0, 0, 0], ["Fe", "3a", 0, 0, 0.2148], ["Fe", "3a", 0, 0, 0.4979], ["S", "9b", 0.0019, 0.7108, 0.6066], ["S", "9b", 0.0079, 0.2884, 0.1042], ["O", "9b", 0.0212, 0.2016, 0.1616], ["O", "9b", 0.0001, 0.8046, 0.5497], ["O", "9b", 0.0213, 0.201, 0.443], ["O", "9b", 0.0721, 0.2232, 0.0514], ["O", "9b", 0.0871, 0.5154, 0.428], ["O", "9b", 0.1554, 0.6988, 0.9323], ["O", "9b", 0.1581, 0.715, 0.3274], ["O", "9b", 0.1918, 0.7446, 0.6138]], "relaxed_in": "r²SCAN+U (U = 2.5 eV on Fe)", "starting_structure": "a calculated one from the Materials Project"}, "ground_state": {"method": "r²SCAN+U", "program": "our DFT code", "energy_above_hull_meV_per_atom": 104, "magnetic_order": "ferrimagnetic"}, "notes_on_the_results": {"notes": ["The remaining notes are on the crystal's structure and ground state.", "The electrons with a U may settle in several states, and this is the lowest that a search found in this cell."]}, "run_times": {"this_property": ["Our DFT code, r²SCAN+U single point with density of states (33 atoms, 5×5×5 k-mesh, 8×8×8 k-mesh for the density of states, spin-polarised): 3.8 min on 16 vCPUs (AMD EPYC)."]}}